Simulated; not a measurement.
{"formula": "MnO2", "space_group": "P4_2/m", "property": "lattice thermal conductivity", "of": {"temperature_K": 300}, "method": {"name": "the phonons' Boltzmann equation with three-phonon, four-phonon and isotope scattering but none by spins, and wave-like tunnelling between branches, on forces from r²SCAN+U", "program": "The DFT code, phono3py 4.13 and FourPhonon 1.3, with our own scripts for the force constants", "known_error": "In our test of r²SCAN near 300 K on 44 crystals that are bonded in three dimensions, it lay typically 13% above single crystals' measured values and 50% above polycrystals', and one in ten was off by a factor of 2. None of those was a metal or a magnet, or held hydrogen."}, "notes": ["The conductivity is a mean over directions, for the perfect lattice as it is at 0 K, whether or not that survives to this temperature.", "The force constants were fitted to the forces in 78 randomly displaced supercells, with Born charges found by perturbation theory with PBEsol+U, on the crystal as relaxed in that, with a U of 3.9 eV on Mn.", "The forces are those of the antiferromagnetic state that was calculated, at 0 K. Heat that the spins carry is left out, and so is their scattering of phonons. That scattering would lower the lattice's part, above all where the spins are disordered. In our test at 300 K, MnF₂, MnO and MnTe, and NiO and Fe₂O₃ with a U, came out at 0.7 to 1.4 times their measured conductivities, but Cr₂O₃ at 3.4 times.", "The strongest bonds set the cubic forces' share, which says little of a loosely held atom.", "The carriers' medians are weighted by the heat that each mode carries, and that of the free path needn't be the product of the other two. These medians follow whichever modes still carry the heat, so more scattering can raise them.", "The carriers' speed along a direction is only its part that way, and the figures that name no direction are of the mean.", "Branches are counted from the lowest at each wavevector.", "The phonons' mesh has 375 wavevectors, and a listed mode's share of the heat is that of all its equivalent wavevectors together. The modes nearest Γ also stand for the longer waves that the mesh misses, so their shares, and those of the lowest frequencies, depend on the mesh.", "The grains' walls are taken to scatter every phonon. The values by axis within one grain include tunnelling.", "An element's sites are numbered in the order in which the structure lists them.", "The heat capacity and the diffusivity too are the vibrations' alone.", "Wavevectors q are in the reciprocal axes of the conventional cell.", "The remaining notes are on the crystal's structure and ground state.", "In our tests on oxides, the gap in r²SCAN with a U missed measured ones by 0.5 eV on average, and was about as often too wide as too narrow.", "r²SCAN+U can choose the wrong magnetic order, or give one to a crystal that really has none."], "caution": "The crystal's structure or ground state is in some doubt; see the notes after the results.", "structure": {"cell": {"a": 9.344, "c": 2.864}, "sites": [["Mn", "2c", 0, 0.5, 0], ["Mn", "4j", 0.2341, 0.0175, 0], ["O", "4j", 0.0842, 0.1525, 0], ["O", "4j", 0.1121, 0.6703, 0], ["O", "4j", 0.4049, 0.9051, 0]], "relaxed_in": "r²SCAN+U (U = 1.7 eV on Mn)", "starting_structure": "a calculated one from the Materials Project"}, "values": {"conductivity_W_per_m_K": 47, "conductivity_by_axis_W_per_m_K": {"a": 24, "b": 24, "c": 94}, "isotopically_pure_conductivity_W_per_m_K": 47, "conductivity_in_100_nm_grains_W_per_m_K": 21, "conductivity_by_axis_within_one_100_nm_grain_W_per_m_K": {"a": 7.3, "b": 7.3, "c": 48}, "frequency_below_which_heat_is_carried_in_100_nm_grains_cm-1": {"50%": 165, "90%": 332}, "percent_of_heat_by_the_lowest_three_branches_in_100_nm_grains": 39, "lattice_thermal_diffusivity_mm2_per_s": 23, "isochoric_heat_capacity_MJ_per_m3_K": 2.03, "heat_carriers": {"median_free_path_nm": 93, "median_speed_km_per_s": 4.0, "median_lifetime_ps": 21, "percent_of_heat_capacity_that_carries_half_the_heat": 2.4}, "heat_carriers_along_the_best_direction": {"median_speed_km_per_s": 3.8, "median_lifetime_ps": 18, "percent_of_heat_capacity_that_carries_half_the_heat": 3.2}, "heat_carriers_along_the_worst_direction": {"median_speed_km_per_s": 3.1, "median_lifetime_ps": 81, "percent_of_heat_capacity_that_carries_half_the_heat": 0.17}, "frequency_below_which_heat_is_carried_cm-1": {"50%": 100, "90%": 269}, "percent_of_heat_by_frequency_cm-1": {"0 to 50": 27, "50 to 100": 24, "100 to 150": 15, "150 to 200": 15, "200 to 250": 9, "250 to 300": 5, "300 to 350": 3, "over 350": 3}, "percent_of_heat_by_branch": {"1": 23, "2": 19, "3": 19, "4": 7, "5": 5, "6": 5, "7 to 54": 23}, "modes_that_carry_the_most_heat": [{"branch": 1, "at": "q = (1/5, 0, 0)", "equivalent_wavevectors": 4, "frequency_cm-1": 11, "speed_km_per_s": 3.6, "lifetime_ps": 420, "percent_of_heat": 3.7}, {"branch": 3, "at": "q = (1/5, 0, 0)", "equivalent_wavevectors": 4, "frequency_cm-1": 45, "speed_km_per_s": 6.0, "lifetime_ps": 150, "percent_of_heat": 3.6}, {"branch": 2, "at": "q = (1/5, 0, 0)", "equivalent_wavevectors": 4, "frequency_cm-1": 32, "speed_km_per_s": 4.3, "lifetime_ps": 270, "percent_of_heat": 3.3}, {"branch": 1, "at": "q = (1/5, 0, 1/15)", "equivalent_wavevectors": 8, "frequency_cm-1": 38, "speed_km_per_s": 4.5, "lifetime_ps": 120, "percent_of_heat": 3.0}, {"branch": 3, "at": "q = (1/5, 0, 1/15)", "equivalent_wavevectors": 8, "frequency_cm-1": 82, "speed_km_per_s": 7.5, "lifetime_ps": 44, "percent_of_heat": 3.0}, {"branch": 3, "at": "q = (0, 0, 1/15)", "equivalent_wavevectors": 2, "frequency_cm-1": 72, "speed_km_per_s": 9.2, "lifetime_ps": 85, "percent_of_heat": 2.6}, {"branch": 2, "at": "q = (1/5, 0, 1/15)", "equivalent_wavevectors": 8, "frequency_cm-1": 48, "speed_km_per_s": 4.4, "lifetime_ps": 110, "percent_of_heat": 2.5}, {"branch": 2, "at": "q = (1/5, 1/5, 1/15)", "equivalent_wavevectors": 8, "frequency_cm-1": 54, "speed_km_per_s": 4.4, "lifetime_ps": 82, "percent_of_heat": 1.7}], "heat_capacity_weighted_anharmonic_linewidth_percent_of_frequency": 0.43, "cubic_forces_at_classical_thermal_displacements_percent_of_harmonic": 13, "four_phonon_percent_of_heat_carrying_phonons_scattering": 3, "tunnelling_percent_of_conductivity": 0}, "measured": ["Measured on MnO2 (α, I4/m): thermal conductivity 0.65 W/(m K) (300 K, n-type, hydrothermally synthesized sample).", "Measured on MnO2 (phase not stated): thermal conductivity 7.234 W/(m K) (298 K)."], "ground_state": {"method": "r²SCAN+U", "program": "dft", "energy_above_hull_meV_per_atom": 27, "magnetic_order": "antiferromagnetic"}, "notes_on_the_results": {"notes": ["The conductivity would be 4% higher without four-phonon scattering, and 6% lower in the relaxation-time approximation.", "Our own correction for the longest sound waves, which phono3py's mesh samples poorly, gives 12% of the conductivity.", "By the fitted force constants, the lowest optical mode at Γ is 116 cm⁻¹, moving the atoms mostly perpendicular to c, with 62% of its kinetic energy on Mn (54% on Mn1) and 38% on O (22% on O3); and the lowest mode of the waves that double the cell, at X, is 29 cm⁻¹, moving the atoms mostly perpendicular to c, with 62% of its kinetic energy on Mn (48% on Mn2 and 14% on Mn1) and 38% on O (17% on O1 and 12% on O2). Under 40 cm⁻¹ the fit can be off by tens of cm⁻¹, and can hide a weak instability. A mode can be low because its atoms are heavy, so these shares needn't show which atom is held most loosely.", "A separate calculation of its harmonic spectrum, by frozen waves, found no imaginary mode at its own wavevectors.", "The remaining notes are on the crystal's structure and ground state.", "The crystal lies 27 meV per atom above another structure of this formula, a measured one (COD 1514234) in space group P4_2/mnm."]}, "run_times": {"this_property": ["Drawing of randomly displaced supercells: 3 s on 4 vCPUs (AMD EPYC).", "r²SCAN+U single point, 82 runs (spin-polarised): from 16 s (54 atoms, 2×2×2 k-mesh) to 65 s (90 atoms, 2×2×2 k-mesh) on 16 vCPUs (AMD EPYC), summing to 43 min.", "PBEsol+U single point (18 atoms, 40 k-points, spin-polarised): 16 s on 4 vCPUs (AMD EPYC).", "PBEsol+U single point (18 atoms, 144 k-points, spin-polarised): 14 s on 16 vCPUs (AMD EPYC).", "PBEsol+U relaxation (18 atoms, 40 k-points, spin-polarised, 5 steps): 9 s on 16 vCPUs (AMD EPYC).", "PBEsol+U single point with band energies, 2 runs (18 atoms, 144 k-points, spin-polarised): 20 s (bands at 92 k-points) and 20 s (bands at 38 k-points) on 16 vCPUs (AMD EPYC).", "PBEsol+U DFPT permittivity and Born charges with their ground state (18 atoms, 56 k-points, further k-points of its own for the field's response, spin-polarised): 71 s on 16 vCPUs (AMD EPYC).", "phono3py and FourPhonon, phonon Boltzmann transport with three-phonon scattering and randomly sampled four-phonon processes, after a fit of force constants to given forces (18 atoms, 375 three-phonon q-points): 4.2 min on 16 vCPUs (AMD EPYC).", "Together these used 13 vCPU-hours."]}}